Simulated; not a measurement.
{"material": "amorphous SiO₂/largely crystalline HfO₂ with an oxide layer of 50% Sc and 50% W", "family": "dipole layers between amorphous silica and largely crystalline hafnia", "design": {"dopant": "W", "codopant": "Sc", "share": 50}, "added_cations_1e14_per_cm2": {"Sc": 3.63, "W": 3.63}, "method": "Learned potentials made this structure. NEP89 quenched the two films, and PET-MAD relaxed them, and then, with every mass set to 25 u, melted the middle of the stack at 5000 K, held it at 3200 K for 4.5 ps, cooled it to 1400 K in 9 ps and then to 100 K, and relaxed it. r²SCAN at 500 eV (PAW, Γ point, dipole correction) then relaxed it for up to 12 steps, towards 0.12 eV/Å. Atoms tagged 0 stayed where the potentials put them, and those tagged 2 moved as one body. The undoped stacks' and crystalline oxides' values were calculated beforehand in the DFT code, with the same PAW files. A threshold shift is the vacuum step of a blank, which is the same stack with a layer of HfO₂, less this stack's.", "check_against_measurements": "This method missed its check: for six elements, differences between mean shifts were 0.32 V off, where 0.25 was allowed and predicting no change gives 0.44. That supports a large change's direction, and not its size. The other quantities are unchecked. Measured with Sc alone, in other stacks: −0.05 V for a whole film of its oxide, with fixed charge taken out (Adachi et al., ECS Transactions 11(4), 157, 2007). No measured shift was compared for W.", "limits": "There is no silicon channel, gate metal or fixed charge, and the layer was put at the interface by hand. The potentials have no explicit long-range electrostatics. PET-MAD's energies favour large dipoles more than r²SCAN's do, so it probably exaggerates differences between layers. The slab's free faces can set its gap. The melt's height is fixed by an assumed volume for each oxide, which the added thickness mostly repeats.", "note": "This is one small glass. Its step scatters from glass to glass by 0.6 to 1.2 V, depending on the layer, so only the mean of many is a prediction. A state's shares are as the DFT code divides it among the atoms, and another division would give other shares.", "zero_of_the_shifts": "The blank only adds HfO₂ to HfO₂, which should shift nothing, yet its vacuum step lies 0.26 ± 0.05 V from that of the stack with no layer, for an unknown cause. So the zero of these shifts is unsure by about that much, and those from the blank were mostly more negative than the measured ones. This layer's mean shift is negative from the blank and positive from the stack with no layer, so the calculation doesn't show which way it moves a threshold.", "threshold_shift_of_all_cells_V": {"mean": -0.121, "standard_error": 0.074, "cells": 128, "mean_from_the_stack_with_no_layer": 0.144}, "r2SCAN": {"vacuum_step_hafnia_less_silica_eV": -1.172, "slab_gap_eV": 3.065, "highest_filled_state_shares": {"O": 0.96, "Si": 0.0, "Hf": 0.04, "W": 0.0, "Sc": 0.0}, "lowest_empty_state_shares": {"O": 0.38, "Si": 0.0, "Hf": 0.04, "W": 0.56, "Sc": 0.02}, "threshold_shift_V": -0.455, "largest_force_left_eV_per_angstrom": 0.071, "dopants": {"Sc": {"effective_coordination_number": 4.56, "oxygen_bond_angstrom": 2.075, "share_of_its_oxygens_on_Si": 0.26, "share_of_its_oxygens_on_Hf": 0.63}, "W": {"effective_coordination_number": 4.33, "oxygen_bond_angstrom": 1.824, "share_of_its_oxygens_on_Si": 0.17, "share_of_its_oxygens_on_Hf": 0.56}}, "Si_O_Si_bridges": 42, "oxygens_on_one_Si": 12, "O_O_bonds": 0}, "structure_from_the_learned_potentials": {"cell_angstrom": [10.5, 10.5, 30.0], "elements": "O O O Si O Si Si Si O O O O O O Si O Si Si O O O O O O Si O Si O O Si Si Si O Si O O O Si Si O O O O O O O O Si O O O Si O Si O O O O O O Si O Si O Si O Si O Si O Si O O O O O O O Hf O O O O O O Hf Hf Hf O Hf O Hf O O Hf O O O O O O O O O O Hf O O Hf O O O O Hf O Hf Hf O O O O Hf O Hf O O Hf O O O Hf Hf O O Hf Hf Hf Hf O Hf Hf O O Hf O W W O O O O O O O O O W O Sc O O O O Sc O Sc O Sc O W", "tags": "10100011111111100111100011000101010111110011101110101110000000100111000011211211212212221111122212121121122211221111222221211221111121222221222111111111111111111111111111", "positions_angstrom": [[4.489, 8.981, 14.065], [4.009, 0.845, 5.902], [2.352, 0.654, 16.97], [4.506, 9.771, 6.017], [3.148, 3.468, 6.37], [2.521, 4.906, 6.966], [5.465, 6.951, 10.562], [8.303, 3.008, 9.12], [8.335, 9.216, 11.799], [1.696, 5.27, 10.563], [9.507, 2.306, 13.037], [1.135, 6.803, 13.999], [5.13, 2.001, 10.916], [1.366, 4.369, 13.183], [4.996, 1.134, 12.272], [4.399, 2.02, 8.262], [7.486, 9.611, 6.209], [5.531, 1.611, 9.365], [2.567, 8.33, 12.469], [10.174, 0.542, 11.305], [8.98, 7.362, 15.624], [7.993, 0.663, 6.067], [10.472, 0.589, 6.452], [8.596, 8.468, 5.794], [5.826, 8.641, 14.93], [9.819, 5.371, 11.726], [9.773, 7.464, 6.35], [3.448, 8.718, 5.306], [9.188, 4.302, 8.48], [1.462, 8.315, 13.65], [3.411, 1.947, 6.965], [0.753, 4.597, 11.689], [0.634, 7.739, 5.461], [9.884, 2.12, 11.458], [2.069, 1.305, 7.623], [0.109, 9.121, 13.092], [1.802, 3.556, 18.214], [9.924, 9.486, 11.632], [4.289, 2.479, 15.096], [6.7, 2.738, 8.989], [2.666, 6.396, 6.258], [0.243, 10.16, 8.847], [10.463, 8.388, 10.59], [6.797, 6.229, 11.065], [0.635, 3.045, 11.117], [9.349, 5.873, 6.277], [5.836, 10.464, 9.478], [2.734, 6.046, 9.621], [1.944, 7.469, 9.192], [8.902, 1.745, 8.346], [3.871, 0.003, 12.01], [9.834, 4.478, 6.991], [4.061, 6.171, 10.534], [7.512, 9.799, 13.086], [8.606, 2.738, 10.688], [1.863, 9.152, 7.146], [10.144, 7.732, 7.927], [6.03, 9.548, 5.436], [9.42, 3.087, 6.186], [0.948, 4.583, 7.14], [9.185, 1.55, 6.745], [3.348, 5.159, 8.323], [4.043, 8.975, 12.49], [7.209, 9.273, 7.771], [2.166, 7.961, 6.032], [5.112, 8.249, 11.515], [0.557, 8.431, 9.077], [8.476, 10.47, 14.159], [1.078, 0.036, 7.508], [4.611, 9.432, 7.615], [5.838, 8.989, 8.569], [5.655, 7.423, 8.958], [0.03, 1.517, 15.316], [4.152, 6.076, 19.773], [1.621, 4.369, 24.642], [5.608, 4.243, 21.095], [0.063, 9.083, 16.899], [4.06, 0.86, 24.692], [1.219, 2.284, 16.793], [6.046, 8.004, 20.822], [1.656, 2.622, 22.685], [0.152, 1.653, 18.469], [1.62, 0.869, 24.638], [6.873, 7.864, 24.642], [2.86, 3.878, 20.57], [5.498, 4.363, 23.168], [0.249, 4.366, 23.166], [8.166, 6.112, 24.266], [8.484, 10.16, 20.06], [7.052, 0.952, 16.727], [3.869, 9.312, 17.954], [2.498, 6.517, 20.83], [5.49, 7.269, 15.746], [4.063, 4.362, 24.692], [5.497, 0.861, 23.169], [9.31, 0.865, 24.694], [4.506, 2.958, 18.608], [1.658, 9.614, 22.684], [1.28, 9.423, 18.98], [9.313, 4.364, 24.692], [4.912, 1.469, 16.225], [0.599, 0.812, 20.989], [9.629, 2.617, 22.876], [2.779, 2.983, 15.425], [7.988, 2.459, 15.458], [8.164, 9.612, 24.268], [9.634, 9.617, 22.878], [4.381, 2.612, 22.879], [6.628, 9.906, 20.386], [0.106, 4.38, 20.911], [6.908, 6.114, 22.683], [9.632, 6.114, 22.873], [0.444, 7.514, 21.055], [3.41, 4.735, 18.377], [3.173, 8.295, 20.93], [10.096, 6.1, 19.935], [8.163, 2.614, 24.269], [4.382, 9.611, 22.876], [6.909, 9.608, 22.685], [6.872, 4.366, 24.639], [1.622, 7.863, 24.636], [1.914, 5.217, 14.913], [1.658, 6.111, 22.68], [9.93, 10.279, 18.722], [3.563, 5.371, 16.503], [4.383, 6.112, 22.876], [0.246, 0.868, 23.169], [9.47, 5.453, 17.728], [7.179, 5.216, 16.252], [9.478, 7.785, 18.691], [2.136, 9.96, 20.64], [4.436, 2.678, 20.573], [9.314, 7.862, 24.688], [5.532, 0.921, 21.077], [0.249, 7.863, 23.164], [5.501, 7.861, 23.169], [2.913, 6.111, 24.264], [2.912, 2.613, 24.267], [4.062, 7.861, 24.692], [6.138, 6.035, 20.388], [2.914, 9.61, 24.266], [6.906, 2.612, 22.686], [6.869, 0.863, 24.639], [4.118, 0.723, 18.014], [1.532, 6.04, 19.163], [7.624, 4.756, 17.88], [10.029, 7.212, 16.983], [4.518, 1.988, 13.57], [5.326, 3.735, 15.273], [6.154, 0.363, 18.501], [6.943, 8.406, 13.746], [3.767, 5.688, 14.003], [8.038, 5.578, 19.764], [8.771, 0.184, 17.101], [1.695, 9.226, 14.968], [3.155, 1.057, 19.892], [5.246, 5.556, 14.987], [1.212, 6.717, 16.547], [10.093, 10.101, 15.152], [5.966, 5.302, 18.453], [0.269, 3.977, 15.706], [7.568, 3.002, 17.942], [6.393, 5.69, 13.687], [8.14, 6.005, 12.473], [6.333, 9.813, 15.873], [2.182, 9.061, 17.019], [6.391, 0.372, 12.642], [1.118, 2.745, 20.188], [8.768, 4.663, 14.033], [9.405, 3.143, 14.646]]}, "structure_after_r2SCAN": {"cell_angstrom": [10.5, 10.5, 30.0], "elements": "O O O Si O Si Si Si O O O O O O Si O Si Si O O O O O O Si O Si O O Si Si Si O Si O O O Si Si O O O O O O O O Si O O O Si O Si O O O O O O Si O Si O Si O Si O Si O Si O O O O O O O Hf O O O O O O Hf Hf Hf O Hf O Hf O O Hf O O O O O O O O O O Hf O O Hf O O O O Hf O Hf Hf O O O O Hf O Hf O O Hf O O O Hf Hf O O Hf Hf Hf Hf O Hf Hf O O Hf O W W O O O O O O O O O W O Sc O O O O Sc O Sc O Sc O W", "tags": "10100011111111100111100011000101010111110011101110101110000000100111000011211211212212221111122212121121122211221111222221211221111121222221222111111111111111111111111111", "positions_angstrom": [[4.402, 8.989, 13.982], [4.009, 0.845, 5.902], [2.288, 0.683, 16.903], [4.506, 9.771, 6.017], [3.148, 3.468, 6.37], [2.521, 4.906, 6.966], [5.433, 6.946, 10.547], [8.29, 3.013, 9.104], [8.254, 9.247, 11.717], [1.656, 5.267, 10.518], [9.484, 2.278, 12.992], [1.084, 6.8, 13.899], [5.118, 2.032, 10.89], [1.292, 4.35, 13.121], [4.92, 1.14, 12.218], [4.399, 2.02, 8.262], [7.486, 9.611, 6.209], [5.535, 1.615, 9.353], [2.485, 8.361, 12.372], [10.14, 0.534, 11.254], [8.878, 7.299, 15.514], [7.993, 0.663, 6.067], [10.472, 0.589, 6.452], [8.596, 8.468, 5.794], [5.736, 8.649, 14.85], [9.77, 5.365, 11.662], [9.773, 7.464, 6.35], [3.448, 8.718, 5.306], [9.188, 4.302, 8.48], [1.398, 8.318, 13.571], [3.411, 1.947, 6.965], [0.699, 4.585, 11.624], [0.634, 7.739, 5.461], [9.851, 2.108, 11.413], [2.069, 1.305, 7.623], [0.018, 9.105, 13.041], [1.651, 3.599, 18.146], [9.849, 9.486, 11.579], [4.194, 2.488, 15.031], [6.694, 2.744, 8.949], [2.666, 6.396, 6.258], [0.243, 10.16, 8.847], [10.409, 8.377, 10.563], [6.762, 6.222, 11.046], [0.589, 3.036, 11.042], [9.349, 5.873, 6.277], [5.84, 10.47, 9.473], [2.716, 6.049, 9.612], [1.942, 7.483, 9.19], [8.902, 1.745, 8.346], [3.808, 0.01, 11.904], [9.834, 4.478, 6.991], [4.035, 6.157, 10.534], [7.433, 9.804, 13.017], [8.559, 2.733, 10.674], [1.863, 9.152, 7.146], [10.144, 7.732, 7.927], [6.03, 9.548, 5.436], [9.42, 3.087, 6.186], [0.948, 4.583, 7.14], [9.185, 1.55, 6.745], [3.348, 5.159, 8.323], [3.969, 8.989, 12.408], [7.209, 9.273, 7.771], [2.166, 7.961, 6.032], [5.064, 8.258, 11.465], [0.551, 8.435, 9.075], [8.408, 10.47, 14.078], [1.078, 0.036, 7.508], [4.611, 9.432, 7.615], [5.838, 8.989, 8.569], [5.655, 7.423, 8.958], [-0.057, 1.488, 15.278], [3.976, 6.162, 19.674], [1.47, 4.46, 24.566], [5.439, 4.339, 21.019], [-0.008, 9.014, 16.791], [3.909, 0.951, 24.616], [1.11, 2.285, 16.741], [5.896, 8.085, 20.745], [1.505, 2.714, 22.61], [0.044, 1.598, 18.358], [1.469, 0.96, 24.563], [6.722, 7.955, 24.567], [2.718, 3.949, 20.476], [5.347, 4.454, 23.093], [0.098, 4.457, 23.091], [8.015, 6.203, 24.191], [8.363, 10.161, 19.97], [6.952, 0.954, 16.654], [3.786, 9.354, 17.913], [2.324, 6.592, 20.741], [5.399, 7.293, 15.688], [3.912, 4.453, 24.617], [5.346, 0.952, 23.094], [9.16, 0.956, 24.619], [4.368, 3.008, 18.548], [1.507, 9.705, 22.609], [1.165, 9.466, 18.896], [9.162, 4.455, 24.616], [4.825, 1.502, 16.178], [0.481, 0.904, 20.932], [9.478, 2.708, 22.801], [2.686, 2.986, 15.373], [7.905, 2.431, 15.42], [8.013, 9.703, 24.192], [9.483, 9.708, 22.803], [4.23, 2.703, 22.803], [6.51, 9.971, 20.346], [-0.041, 4.454, 20.835], [6.757, 6.206, 22.608], [9.481, 6.206, 22.798], [0.27, 7.604, 20.985], [3.272, 4.771, 18.308], [2.999, 8.364, 20.88], [9.918, 6.179, 19.886], [8.012, 2.705, 24.194], [4.232, 9.702, 22.801], [6.758, 9.7, 22.61], [6.721, 4.457, 24.564], [1.471, 7.954, 24.56], [1.834, 5.213, 14.839], [1.508, 6.202, 22.604], [9.782, 10.215, 18.601], [3.478, 5.381, 16.424], [4.232, 6.203, 22.801], [0.096, 0.959, 23.093], [9.314, 5.453, 17.68], [7.047, 5.202, 16.196], [9.339, 7.822, 18.581], [1.982, 10.038, 20.568], [4.303, 2.751, 20.518], [9.163, 7.953, 24.613], [5.404, 1.006, 20.999], [0.098, 7.954, 23.088], [5.35, 7.952, 23.094], [2.762, 6.202, 24.189], [2.762, 2.705, 24.192], [3.912, 7.952, 24.617], [5.958, 6.119, 20.291], [2.763, 9.702, 24.191], [6.755, 2.704, 22.611], [6.718, 0.954, 24.564], [4.032, 0.769, 17.976], [1.339, 6.114, 19.086], [7.467, 4.772, 17.832], [9.912, 7.162, 16.886], [4.398, 1.959, 13.517], [5.22, 3.749, 15.152], [6.054, 0.397, 18.436], [6.865, 8.417, 13.68], [3.676, 5.725, 13.92], [7.863, 5.647, 19.692], [8.652, 0.11, 16.982], [1.636, 9.22, 14.893], [3.032, 1.111, 19.829], [5.142, 5.578, 14.92], [1.048, 6.57, 16.427], [10.014, 10.077, 15.07], [5.804, 5.335, 18.382], [0.163, 3.957, 15.638], [7.43, 3.016, 17.918], [6.312, 5.733, 13.646], [8.097, 5.969, 12.44], [6.22, 9.832, 15.79], [2.109, 9.14, 16.967], [6.304, 0.377, 12.609], [0.966, 2.806, 20.094], [8.662, 4.612, 13.957], [9.325, 3.111, 14.595]]}, "run_times": ["melt and quench of 2 cells with the learned potential PET-MAD, 64 runs (170 atoms): 4,254 to 5,451 s each on 4 vCPUs (AMD EPYC).", "r²SCAN relaxation, 128 runs (170 atoms): 150 to 1,060 s each on 16 vCPUs (AMD EPYC, Intel Xeon).", "HSE06 single point, 4 runs (170 atoms): 448 to 1,343 s each on 16 vCPUs (AMD EPYC, Intel Xeon)."]}